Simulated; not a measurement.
{"formula": "Rb2CeCuF8", "space_group": "P-1", "property": "magnetic ground state among collinear orders", "method": {"name": "r²SCAN", "program": "dft", "known_error": "On insulators without a U in our tests, it told rightly whether a magnet has a net moment or is an antiferromagnet in 124 of 135, missed measured ordered moments by 0.4 μB on average, and gave an order to 9 of 22 that really have none. Its competing phases and elements may have used any of our builds. Put on one zero, their energies agreed within 0.13 meV per atom in nine of ten, but about one magnetic run in fifty ended in another state."}, "notes": ["The moments are spins alone, and a site's is that within a sphere whose radius is about 0.4 of its atom's shortest bond.", "A label such as F1 counts that element's sites, in the structure's order."], "caution": "Some of these results are doubtful; see the notes after them.", "values": {"magnetic_order": "ferromagnetic", "kind_of_order_is_decided_in_this_method": false, "net_moment_μB_per_formula_unit": 1.0, "magnetisation_T": 0.059, "site_moments_μB": {"Cu": 0.74, "F1": 0.05, "F3": 0.06}, "list_of_orders": [{"order": "spins opposed in none of the Cu–Cu pairs at 4.05 Å, all at 6.98 Å and none at 7.28 Å", "energy_meV_per_magnetic_atom": 0.0}, {"order": "parallel spins", "energy_meV_per_magnetic_atom": 0}, {"order": "spins opposed in all of the Cu–Cu pairs at 4.05 Å, all at 6.98 Å and all at 7.28 Å", "energy_meV_per_magnetic_atom": 0.1}, {"order": "spins opposed in all of the Cu–Cu pairs at 4.05 Å, none at 6.98 Å and all at 7.28 Å", "energy_meV_per_magnetic_atom": 0.1}]}, "structure": {"cell": {"a": 4.046, "b": 6.977, "c": 7.759, "alpha": 78.5, "beta": 67.99, "gamma": 78.97}, "sites": [["Rb", "2i", 0.4831, 0.4443, 0.2697], ["Ce", "1a", 0, 0, 0], ["Cu", "1b", 0, 0, 0.5], ["F", "2i", -0.2235, 0.0075, 0.3159], ["F", "2i", -0.0302, 0.3116, 0.9036], ["F", "2i", 0.1242, 0.7316, 0.5017], ["F", "2i", 0.6106, 0.8707, 0.8989]], "relaxed_in": "r²SCAN", "starting_structure": "a calculated one from the Alexandria database"}, "ground_state": {"method": "r²SCAN", "program": "dft", "energy_above_hull_meV_per_atom": 51}, "notes_on_the_results": {"notes": ["By their coarse meshes of k-points, the list's energies can be several meV off.", "The lowest orders that were compared lie within 1 meV per magnetic atom of each other, so in this method the crystal would order only below about 10 K, if at all, unless other pairs of spins couple more strongly.", "The crystal's relaxation moved far from the starting structure.", "The magnetic order is undecided, since the lowest states are too close to rank with confidence. One of them has opposed spins and no net moment, and the values are for another.", "This is the lowest state found from 13 collinear starts. The list's distances and energies, per Cu, are from rougher runs with fewer k-points, on the structure relaxed from parallel spins. With the full k-points, and relaxed only where that promised a gain, the best other state lies within 0.1 meV per Cu of it. The list leaves out further states, from +0.6 up.", "Without a U, the gap in r²SCAN of a compound with moments on an open d shell can be several times too narrow."]}}